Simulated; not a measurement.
{"formula": "AgHf4Te8", "space_group": "F-43m", "property": "relaxed structure and formation energy", "method": {"name": "r²SCAN+rVV10", "program": "dft"}, "notes": ["A learned potential took the relaxation's first steps, and DFT finished it. No distortion of lower symmetry was looked for, except any that an order of spins or orbitals brings, so the crystal may be unstable against one.", "The values with spin–orbit coupling rest on a further run, with no atom moved. All the others leave it out.", "The hull is built from a list of measured and predicted phases of these elements, in the same method. Most of those were relaxed by a learned potential and then loosely by DFT, which in a few left the potential's cell as it was.", "In our tests the cohesive energies of 22 transition metals missed by 0.4 eV per atom on average, and a compound carries its elements' errors in proportion.", "The states at the Fermi level are averaged over about 0.1 eV.", "A label such as Te1 counts that element's sites, in the structure's order.", "The formation energy is relative to fcc Ag, hcp Hf and trigonal Te.", "Our list of phases has no other structure of this formula, so none was compared."], "structure": {"cell": {"a": 11.683}, "sites": [["Ag", "4a", 0, 0, 0], ["Hf", "16e", 0.381, 0.381, 0.381], ["Te", "16e", 0.1325, 0.1325, 0.1325], ["Te", "16e", 0.6271, 0.6271, 0.6271]], "relaxed_in": "r²SCAN+rVV10", "before_relaxation": {"source": "a calculated one from the Alexandria database", "space_group": "F-43m", "cell": {"a": 11.789}, "sites": [["Ag", "4a", 0, 0, 0], ["Hf", "16e", 0.3814, 0.3814, 0.3814], ["Te", "16e", 0.1333, 0.1333, 0.1333], ["Te", "16e", 0.6266, 0.6266, 0.6266]]}}, "values": {"formation_energy_eV_per_atom": -0.838, "energy_above_hull_meV_per_atom": 67, "cohesive_energy_eV_per_atom": 4.68, "band_gap_eV": 0.0, "states_at_fermi_level_per_eV_per_atom": 0.35, "unenhanced_sommerfeld_coefficient_mJ_per_K2_per_mol_of_atoms": 0.83, "density_g_per_cm3": 7.68, "volume_Å3_per_atom": 30.67, "magnetic_order": "none", "formation_energy_with_spin_orbit_eV_per_atom": -0.83, "band_gap_with_spin_orbit_eV": 0.0, "states_at_fermi_level_with_spin_orbit_per_eV_per_atom": 0.37, "dimensions_of_bonding": 3, "is_polar": false, "nearest_neighbours_Å": {"Ag–Te": 2.68, "Hf–Te": 2.88}, "neighbours": {"Ag": "4 Te at 2.68 Å [AgTe₄ tetrahedron]", "Hf": "6 Te (3 at 2.88 and 3 at 2.91 Å) [HfTe₆ octahedron, angles 84 to 94°]", "Te1": "1 Ag at 2.68 Å and 3 Hf at 2.91 Å", "Te2": "3 Hf at 2.88 Å"}, "shortest_distances_of_other_pairs_Å": {"Hf–Hf": 3.93}, "lowest_mixture_of_other_formulas": [{"formula": "HfTe2", "space_group": "P-3m1", "share_of_atoms": 0.923, "formation_energy_eV_per_atom": -0.981, "structure_is_from": "the Materials Project"}, {"formula": "Ag", "share_of_atoms": 0.077}], "energy_above_that_mixture_meV_per_atom": 67}, "notes_on_the_results": {"notes": ["Through its 4 Te, Ag shares corners with 12 Hf. Through its 6 Te, Hf shares edges with 6 Hf, and corners with 3 Ag.", "No lower state came from starting with parallel spins."], "on_the_method": {"known_error": "On compounds with a large volume per atom in our tests, it missed measured formation enthalpies by 0.06 eV per atom and volumes by 1.7% on average. Its competing phases and elements may have used any of our builds. Put on one zero, their energies agreed within 0.13 meV per atom in nine of ten, but about one magnetic run in fifty ended in another state."}}, "run_times": {"relaxation_and_ground_state": ["The learned potential PET-MAD, first guess at the structure, which DFT may not use (13 atoms): 12 s on 4 vCPUs (AMD EPYC).", "r²SCAN+rVV10 single point, 5 runs (13 atoms): from 17 s (3×3×3 k-mesh, spin-polarised) to 43 s (5×5×5 k-mesh, spin-polarised, light settings) on 4 vCPUs, summing to 2.6 min.", "r²SCAN+rVV10 relaxation (13 atoms, 5×5×5 k-mesh, 6 steps): 16 s on 16 vCPUs (Intel Xeon).", "r²SCAN+rVV10 single point with band energies (13 atoms, 5×5×5 k-mesh, bands at 29 k-points): 22 s on 16 vCPUs (Intel Xeon).", "r²SCAN+rVV10 single point with density of states (13 atoms, 4×4×4 k-mesh, 8×8×8 k-mesh for the density of states): 23 s on 16 vCPUs (Intel Xeon).", "r²SCAN+rVV10+SOC single point with density of states (13 atoms, 4×4×4 k-mesh, 8×8×8 k-mesh for the density of states): 56 s on 16 vCPUs (Intel Xeon).", "Together these used 42 vCPU-minutes."]}}